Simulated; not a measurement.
{"formula": "Bi2Pt2O7", "space_group": "Fd-3m", "property": "point defect", "of": {"defect": "Cl on O's site", "site": ["O", "48f", 0.4183, 0.125, 0.125]}, "method": {"name": "r²SCAN supercell at one k-point, searched from several starting structures in PBEsol, corrected for its size, and set against HSE06's band edges", "program": "VASP 6.6.1, with our DFT code for the band edges and the permittivity, and pydefect 0.10.1 for the correction"}, "notes": ["Only the nearest neighbours are listed, so longer bonds may be left out.", "The remaining notes are on the crystal's structure and ground state.", "The ground state's two gaps alone don't show whether spin–orbit coupling has inverted the bands.", "With spin–orbit coupling a gap in r²SCAN is usually too narrow, unless the bands are inverted, so it needn't be nearer the real one than the gap without."], "caution": "Some of these results are doubtful; see the notes after them.", "values": {"host_band_gap_eV": 2.09, "stable_charges": [1, 0], "further_charges_may_be_stable": true, "transition_levels": [{"charges": "+1/0", "above_valence_band_eV": 1.49, "below_conduction_band_eV": 0.6}], "formation_energy_with_fermi_level_at_valence_band_top_eV": {"+1": 1.91, "0": 3.4}, "formation_energy_with_fermi_level_in_mid_gap_eV": 2.96, "growth_for_these_energies": {"chemical_potentials_from_elements_at_0_K_eV": {"Cl": -1.74, "O": -1.08}, "in_equilibrium_with": ["the phases into which the crystal would decompose, in its place", "solid Bi₂O₃ from the Materials Project", "solid BiPt₂O₄ from our own calculations", "solid Bi₃Pt₃O₁₁ from the Materials Project", "solid Bi₂₄O₃₁Cl₁₀ from the Materials Project"]}, "unpaired_electrons": {"+1": 0, "0": 1}, "capture_of_a_carrier": {"charge_before": 0, "captures": "hole", "zero_phonon_line_eV": 1.49, "relaxation_energy_eV": 0.32, "mean_phonon_energy_meV": 55, "huang_rhys_factor": 5.8, "classical_barrier_to_nonradiative_capture_eV": 1.08, "emission_peak_if_radiative_eV": 1.17, "emission_width_at_300_K_eV": 0.35}}, "structure": {"origin_choice": 2, "cell": {"a": 10.423}, "sites": [["Bi", "16c", 0, 0, 0], ["Pt", "16d", 0.5, 0.5, 0.5], ["O", "8a", 0.125, 0.125, 0.125], ["O", "48f", 0.4183, 0.125, 0.125]], "relaxed_in": "r²SCAN", "starting_structure": "a calculated one from the Materials Project"}, "ground_state": {"method": "r²SCAN", "program": "our DFT code", "energy_above_hull_meV_per_atom": 11, "magnetic_order": "none"}, "notes_on_the_results": {"notes": ["Charges from +1 to −1 were calculated, in a supercell of 88 atoms whose images lie 10.4 Å apart. There, at one mean-value k-point, away from Γ, VASP relaxed ten defect structures with PBEsol, and then, with r²SCAN, the best at each charge that the defect held. A relaxation stops, often at its first step in the second functional, once it is predicted to gain under 4 meV more in the first or 8 meV in the second, and that gain is counted. One that runs out of steps may have up to 50 meV left. The size correction (after Kumagai and Oba) uses a static permittivity of 34. Of two sites it is on the one that is lowest at a charge of +1, by 2.33 eV in PBEsol. Its other charges were started only there, and on another site its levels may differ.", "Aligned by the mean electrostatic potential, HSE06's valence-band top lies 0.71 eV below r²SCAN's, and its conduction-band bottom 0.39 eV above r²SCAN's, whose gap is 0.99 eV with the supercell's settings. These values leave out spin–orbit coupling, which narrows the ground state's gap by 0.25 eV. Unless it is said below, a deep level stays put while those edges move, so its depth changes by that edge's shift.", "It isn't clear whether one of its orbitals shifts with a band edge from r²SCAN to HSE06, which leaves its acceptor level (between 1.75 and 2.09 eV above the valence-band top) unsettled.", "At a charge of +1, it has 2 Pt at 2.22 Å, where O had 2 Pt at 2.03 Å and 2 Bi at 2.54 Å (of which 2 Bi are now 2.88 Å away). At a charge of 0, with one unpaired electron and 52% of the atoms' spin on two Pt, it has 2 Pt at 2.22 Å, where O had 2 Pt at 2.03 Å and 2 Bi at 2.54 Å (of which 2 Bi are now 2.88 Å away).", "By these energies the crystal can't form from O₂ at 1000 K and 1 bar (−1.10 eV for O), so, of the growths that its competing phases allow, the one that needs the least of that gas is taken, whether or not it is the best. These energies put the crystal 11 meV per atom above its competing phases of other formulas, which is within the functional's error, so it is taken as level with them, which narrows the chemical potentials' range or fixes them.", "At a charge of 0 the defect can capture a hole from the valence-band top, which frees 1.49 eV. The atoms then move, by 1.6 amu^½ Å in mass-weighted distance, and give 0.32 eV to phonons, so the emission peaks at 1.17 eV. Of that relaxation, 0.13 eV is the correction for the cell's size, mostly for the ions' polarisation beyond it. The motion and its forces are only those within the cell. By the forces that set off that motion, the phonons' mean energy is 55 meV, and so the Huang–Rhys factor is 5.8. That makes the band 0.31 eV wide at half its height in the cold, and 0.35 eV at 300 K. The two states' parabolas cross 1.1 eV up, which is the classical barrier to capture without light. Any error in HSE06's gap passes into these energies. Stiff modes rule the phonons' mean energy, so the Huang–Rhys factor is a lower bound. In our tests in GaN, this method's emission peaks were 0.15 to 0.9 eV too low.", "At a charge of −1 the extra electrons spread widely from each of the search's usual starting structures that settled in PBEsol, whose conduction band lies too low. So three distorted starting structures were relaxed again at a k-point where that band lies 0.08 eV higher. None gave a settled structure with those electrons localised in the gap. A DX centre isn't ruled out.", "These numbers aren't settled, and are only for information. With the Fermi level at the valence-band top, the formation energy came out at 5.93 eV at a charge of −1.", "The remaining notes are on the crystal's structure and ground state.", "In our tests on compounds of Rh, Ir, Pd, Pt or Au with oxygen or a halogen, so narrow a gap in r²SCAN was typically 45 to 65% narrower than HSE06's, which may itself be too wide."], "on_the_method": {"known_error": "Twenty donors' levels were 0.15 eV from measured ones on average, but the seven deeper than 0.1 eV were 0.4 off and the worst 1.4; formation energies were 0.5 eV off for Schottky and Frenkel pairs, nearly all in halides, and a like calculation of neutral oxygen vacancies was 0.8 eV off."}}, "run_times": {"this_property": ["Our DFT code, HSE06 single point (22 atoms, 4×4×4 k-mesh): 23 s on 16 vCPUs (AMD EPYC).", "Our DFT code, r²SCAN single point with band energies (22 atoms, 4×4×4 k-mesh, bands at 4 k-points): 14 s on 4 vCPUs (Intel Xeon).", "Our DFT code, r²SCAN DFPT Γ-point phonons, permittivity and Born charges with their ground state (22 atoms, 5×5×5 k-mesh, further k-points of its own for the field's response): 86 s on 16 vCPUs (AMD EPYC).", "Our DFT code, r²SCAN DFPT Γ-point phonons with their ground state (22 atoms, 7×7×7 k-mesh): 2.9 min on 16 vCPUs (AMD EPYC).", "pydefect, finite-size charge corrections, 15 runs: 2 to 5 s each on 4 vCPUs (AMD EPYC), summing to 37 s.", "Its runs, timed or not, include those on the perfect crystal, and any on an element, but not those behind its hull of competing phases."]}}